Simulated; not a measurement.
{"formula": "Hf3N4", "space_group": "I-43d", "property": "relaxed structure and ground state", "method": {"name": "r²SCAN", "program": "dft", "spin_orbit_shift_from": {"band gap": "r²SCAN+SOC", "formation energy": "r²SCAN+SOC"}, "in_general": "The crystal is relaxed with density functional theory in a plane-wave PAW code, using r²SCAN, a meta-GGA functional, with spin. DFT starts from a learned potential's guess (PET-MAD or PET-OMat) where that lies near the starting structure, and from the starting structure too where the guess goes far. A few collinear magnetic orders are tried wherever a moment survives, and the relaxation keeps the starting symmetry unless such an order lowers it. All this is at 0 K, for perfectly ordered crystals, without zero-point energy, spin–orbit coupling, a Hubbard U or long-range dispersion forces.", "caveats": ["In tests, the formation energies of hafnium's oxides and nitrides differed by up to 0.07 eV per atom between programs that used the same functional."]}, "structure": {"cell": {"a": 6.708}, "sites": [["Hf", "12a", 0.375, 0, 0.25], ["N", "16c", 0.0649, 0.0649, 0.0649]], "relaxed_in": "r²SCAN", "starting_structure": "a measured one from the Crystallography Open Database", "before_relaxation": {"space_group": "I-43d", "cell": {"a": 6.701}, "sites": [["Hf", "12a", 0.375, 0, 0.25], ["N", "16c", 0.063, 0.063, 0.063]]}}, "values": {"volume_Å3_per_atom": 10.78, "density_g_per_cm3": 13.02, "formation_energy_eV_per_atom": -1.788, "cohesive_energy_eV_per_atom": 7.25, "band_gap_eV": 1.36, "least_direct_gap_eV": 1.36, "formation_energy_with_spin_orbit_eV_per_atom": -1.784, "band_gap_with_spin_orbit_eV": 1.25, "magnetic_order": "none"}, "measured": ["Measured at an unlisted temperature: a = 6.701 Å (Zerr et al., Nature Materials, 2003; COD 1533300). That crystal was made under high pressure. The relaxed volume is 0.3% larger. In the measured cell, the relaxed fractional coordinates put every atom within 0.03 Å of its measured place."], "notes_on_the_results": {"notes": ["Relaxed Hf₃N₄: space group I-43d, 14 atoms in the primitive cell, 10.78 Å³ per atom, 13.02 g/cm³", "Neighbours: Hf has 8 N (4 at 2.19 and 4 at 2.46 Å) and 12 Hf (8 at 3.14 and 4 at 3.75 Å). N has 6 Hf (3 at 2.19 and 3 at 2.46 Å).", "Formation energy: −1.788 eV per atom, from hcp Hf (space group P6_3/mmc) and N₂ molecules.", "Magnetism: no moments survive from a start with parallel spins.", "Band gap (r²SCAN): 1.36 eV, direct, at Γ.", "Band gap in r²SCAN, with spin–orbit coupling: 1.25 eV, against 1.36 eV without it. With it the gap is direct, or nearly so.", "In r²SCAN the coupling raises the formation energy by 0.004 eV per atom, to −1.784."]}, "run_times": {"this_calculation": ["r²SCAN single point, 3 runs (14 atoms): from 4 s (4×4×4 k-mesh) to 10 s (7×7×7 k-mesh) on 4 vCPUs, summing to 23 s.", "r²SCAN relaxation (14 atoms, 4×4×4 k-mesh, 4 steps): 6 s on 4 vCPUs (Intel Xeon).", "r²SCAN single point with band energies, 2 runs (14 atoms, 4×4×4 k-mesh): 7 s (bands at 2 k-points) and 12 s (bands at 32 k-points) on 4 vCPUs (Intel Xeon).", "r²SCAN+SOC single point with band energies (14 atoms, 4×4×4 k-mesh, bands at 6 k-points): 17 s on 4 vCPUs (AMD EPYC).", "r²SCAN+SOC single point with band energies (14 atoms, 4×4×4 k-mesh, with a search for the band edges over many further k-points): 13 s on 16 vCPUs (Intel Xeon).", "Together these used 7.8 vCPU-minutes."]}}